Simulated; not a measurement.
{"formula": "Pd2TiSn", "space_group": "Fm-3m", "property": "magnetic order and moments", "units": {"net spin moment": "μB per formula unit"}, "notes": ["A ground state's magnetic order is among collinear orders.", "A ground state's net spin moment is of the spins alone.", "A hybrid's magnetic order is among a few collinear orders from r²SCAN's search.", "The starting structure is a calculated one from the Materials Cloud three-dimensional crystals database, as copied in the data set Massive Atomic Diversity, with 4 atoms in the primitive cell.", "Each ground state has the lowest of a few collinear magnetic orders, which needn't be the real crystal's.", "A method without structure_from relaxed the crystal itself. Its time sums all of its runs on this crystal, with any search of magnetic orders. A method with structure_from starts from that ground state, whose runs its time leaves out, and so does one with relaxed_again_from, which then relaxes the crystal by its own method. Runs on elements and free atoms, which many crystals share, are mostly left out too. Machines differ, so like runs' times can differ severalfold. K-points are counted before symmetry."], "calculated": {"the local density approximation": [{"method": "LDA", "program": "our DFT code", "values": {"magnetic order": "none", "net spin moment": 0.0}, "vCPU_hours": 0.049, "longest_run": "Our DFT code, LDA single point (8 atoms, 256 k-points, spin-polarised, light settings): 7 s on 4 vCPUs (AMD EPYC)"}], "GGAs": [{"method": "AM05", "program": "VASP 6.6.1", "values": {"magnetic order": "none", "net spin moment": 0.0}}, {"method": "BLYP", "program": "our DFT code", "values": {"magnetic order": "none", "net spin moment": 0.0}, "vCPU_hours": 0.098, "longest_run": "Our DFT code, BLYP single point (8 atoms, 256 k-points, spin-polarised, light settings): 17 s on 4 vCPUs (Intel Xeon)"}, {"method": "PBE", "program": "VASP 6.6.1", "values": {"magnetic order": "none", "net spin moment": 0.0}}, {"method": "PBE", "program": "our DFT code", "values": {"magnetic order": "none", "net spin moment": 0.0}, "vCPU_hours": 0.069, "longest_run": "Our DFT code, PBE single point (8 atoms, 256 k-points, spin-polarised, light settings): 18 s on 4 vCPUs (Intel Xeon)"}, {"method": "PBEsol", "program": "our DFT code", "values": {"magnetic order": "none", "net spin moment": 0.0}, "vCPU_hours": 0.051, "longest_run": "Our DFT code, PBEsol single point (8 atoms, 256 k-points, spin-polarised, light settings): 7 s on 4 vCPUs (AMD EPYC)"}, {"method": "PBEsol", "program": "VASP 6.6.1", "values": {"magnetic order": "none", "net spin moment": 0.0}}, {"method": "revPBE", "program": "our DFT code", "values": {"magnetic order": "none", "net spin moment": 0.0}, "vCPU_hours": 0.08, "longest_run": "Our DFT code, revPBE single point (8 atoms, 256 k-points, spin-polarised, light settings): 15 s on 4 vCPUs (AMD EPYC)"}, {"method": "RPBE", "program": "our DFT code", "values": {"magnetic order": "none", "net spin moment": 0.0}, "vCPU_hours": 0.09, "longest_run": "Our DFT code, RPBE single point (8 atoms, 256 k-points, spin-polarised, light settings): 20 s on 4 vCPUs (Intel Xeon)"}], "GGAs with dispersion forces": [{"method": "BEEF-vdW", "program": "VASP 6.6.1", "values": {"magnetic order": "none", "net spin moment": 0.0}}, {"method": "optB86b-vdW", "program": "VASP 6.6.1", "values": {"magnetic order": "none", "net spin moment": 0.0}}, {"method": "optB88-vdW", "program": "VASP 6.6.1", "values": {"magnetic order": "none", "net spin moment": 0.0}}, {"method": "PBE+D3", "program": "our DFT code", "values": {"magnetic order": "none", "net spin moment": 0.0}, "vCPU_hours": 0.07, "longest_run": "Our DFT code, PBE+D3 single point (8 atoms, 256 k-points, spin-polarised, light settings): 11 s on 4 vCPUs (AMD EPYC)"}, {"method": "rev-vdW-DF2", "program": "VASP 6.6.1", "values": {"magnetic order": "none", "net spin moment": 0.0}}, {"method": "revPBE+D3", "program": "our DFT code", "values": {"magnetic order": "none", "net spin moment": 0.0}, "vCPU_hours": 0.1, "longest_run": "Our DFT code, revPBE+D3 relaxation (4 atoms, 15×15×15 k-mesh, 4 steps): 16 s on 4 vCPUs (Intel Xeon)"}, {"method": "rVV10", "program": "VASP 6.6.1", "values": {"magnetic order": "none", "net spin moment": 0.0}}, {"method": "vdW-DF-cx", "program": "VASP 6.6.1", "values": {"magnetic order": "none", "net spin moment": 0.0}}, {"method": "vdW-DF2", "program": "VASP 6.6.1", "values": {"magnetic order": "none", "net spin moment": 0.0}}, {"method": "vdW-DF3-opt2", "program": "VASP 6.6.1", "values": {"magnetic order": "none", "net spin moment": 0.0}}], "meta-GGAs": [{"method": "LAK", "program": "VASP 6.6.1", "values": {"magnetic order": "none", "net spin moment": 0.0}}, {"method": "MS2", "program": "VASP 6.6.1", "values": {"magnetic order": "none", "net spin moment": 0.0}}, {"method": "OFR2", "program": "VASP 6.6.1", "values": {"magnetic order": "none", "net spin moment": 0.0}}, {"method": "r²SCAN", "program": "our DFT code", "values": {"magnetic order": "none", "net spin moment": 0.0}, "vCPU_hours": 0.11, "longest_run": "Our DFT code, r²SCAN single point (8 atoms, 256 k-points, spin-polarised, light settings): 16 s on 4 vCPUs (AMD EPYC)"}, {"method": "r²SCAN", "program": "VASP 6.6.1", "values": {"magnetic order": "none", "net spin moment": 0.0}}, {"method": "r²SCAN", "program": "ABINIT 10.8.3", "values": {"magnetic order": "none", "net spin moment": 0.0}}, {"method": "r²SCAN+D3", "program": "our DFT code", "values": {"magnetic order": "none", "net spin moment": 0.0}, "vCPU_hours": 0.09, "longest_run": "Our DFT code, r²SCAN+D3 single point (8 atoms, 256 k-points, spin-polarised, light settings): 18 s on 4 vCPUs (AMD EPYC)"}, {"method": "r²SCAN+D4", "program": "our DFT code", "values": {"magnetic order": "none", "net spin moment": 0.0}, "vCPU_hours": 0.1, "longest_run": "Our DFT code, r²SCAN+D4 single point (8 atoms, 256 k-points, spin-polarised, light settings): 21 s on 4 vCPUs (Intel Xeon)"}, {"method": "r²SCAN+rVV10", "program": "our DFT code", "values": {"magnetic order": "none", "net spin moment": 0.0}, "vCPU_hours": 0.11, "longest_run": "Our DFT code, r²SCAN+rVV10 single point (8 atoms, 256 k-points, spin-polarised, light settings): 22 s on 4 vCPUs (Intel Xeon)"}, {"method": "SCAN", "program": "VASP 6.6.1", "values": {"magnetic order": "none", "net spin moment": 0.0}}], "hybrid functionals": [{"method": "B3LYP", "program": "our DFT code", "values": {"magnetic order": "none", "net spin moment": 0.0}, "vCPU_hours": 1.5, "longest_run": "Our DFT code, B3LYP single point (4 atoms, 7×7×7 k-mesh, spin-polarised): 2.1 min on 16 vCPUs (AMD EPYC)"}, {"method": "HSE06", "program": "our DFT code", "values": {"magnetic order": "none", "net spin moment": 0.0}, "vCPU_hours": 1.0, "longest_run": "Our DFT code, HSE06 single point (4 atoms, 7×7×7 k-mesh, spin-polarised): 85 s on 16 vCPUs (Intel Xeon)"}, {"method": "HSE06", "program": "VASP 6.6.1", "qualified_as": {"magnetic order": "with moments that are too faint to trust"}, "values": {"magnetic order": "ferromagnetic", "net spin moment": 0.23}}, {"method": "HSE06+D3", "program": "our DFT code", "values": {"magnetic order": "none", "net spin moment": 0.0}, "vCPU_hours": 1.1, "longest_run": "Our DFT code, HSE06+D3 relaxation (4 atoms, 7×7×7 k-mesh, 6 steps): 82 s on 16 vCPUs (AMD EPYC)"}, {"method": "HSEsol", "program": "our DFT code", "values": {"magnetic order": "none", "net spin moment": 0.0}, "vCPU_hours": 0.94, "longest_run": "Our DFT code, HSEsol relaxation (4 atoms, 7×7×7 k-mesh, 5 steps): 69 s on 16 vCPUs (AMD EPYC)"}, {"method": "r²SCANh", "program": "our DFT code", "values": {"magnetic order": "none", "net spin moment": 0.0}, "vCPU_hours": 1.1, "longest_run": "Our DFT code, r²SCANh relaxation (4 atoms, 7×7×7 k-mesh, 4 steps): 1.8 min on 16 vCPUs (Intel Xeon)"}]}, "without_a_value": [{"methods": ["revTPSS in VASP"], "why": "Our set-up doesn't run it."}, {"methods": ["r²SCAN-L in VASP"], "why": "Our set-up doesn't run it."}]}